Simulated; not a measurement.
{"formula": "Ag2HgGeTe3S", "space_group": "Cm", "property": "Pockels effect", "method": {"name": "r²SCAN perturbation theory for χ⁽²⁾, the Raman tensors and the Born charges, and r²SCAN+rVV10 finite displacements for the vibrations at Γ, in a clamped cell at 0 K and at low optical frequency", "program": "The DFT code, with our own scripts for combining those by Veithen, Gonze and Ghosez's formula", "known_error": "The error of these figures isn't known, since our tests against measurement counted no such run."}, "notes": ["The values leave out spin–orbit coupling.", "The remaining notes are on the crystal's structure and ground state.", "r²SCAN+rVV10 puts Cu's and Ag's filled d levels too high, so such a compound's gap is typically 0.6 to 1.1 eV too narrow, and can close."], "caution": "Some of these results are doubtful; see the notes after them.", "structure": {"cell": {"a": 8.753, "b": 8.765, "c": 7.413, "beta": 125.43}, "sites": [["Ag", "4b", 0, 0.217, 0], ["Hg", "2a", 0.4256, 0, 0.5103], ["Ge", "2a", 0.9636, 0, 0.5453], ["Te", "2a", 0.3332, 0, 0.8138], ["Te", "4b", 0.3771, 0.2689, 0.2792], ["S", "2a", 0.8436, 0, 0.7389]], "relaxed_in": "r²SCAN+rVV10", "starting_structure": "a calculated one from the Open Quantum Materials Database"}, "values": {"largest_r_pm_per_V": null, "largest_n3r_pm_per_V": null, "largest_n3r_over_the_permittivity_along_the_field_pm_per_V": null}, "ground_state": {"method": "r²SCAN+rVV10", "program": "dft", "energy_above_hull_meV_per_atom": 37, "magnetic_order": "none"}, "notes_on_the_results": {"notes": ["This run failed a check, so its figures are only in these notes, as calculated, and aren't given as values. In r²SCAN+rVV10 the least direct gap is only 0.35 eV, under our limit of 0.7 eV, below which a response of third order depends strongly on the gap, and may not be converged.", "The electrons' response keeps r²SCAN's own gap, which is about 0.4 eV on its k-mesh, though a mesh can miss the band edges. The cell is clamped, as above its acoustic resonances, so the part that a piezoelectric strain adds is left out.", "r in pm/V, with its electrons' and its ions' parts in brackets, and x along a, y along b and z normal to both: r₁₁ = −22.4 (−13.1, −9.36), r₁₃ = −15.7 (−10.1, −5.69), r₅₁ = −14.8 (−8.52, −6.23), r₃₁ = −12.9 (−7.74, −5.19), r₄₂ = +11.5 (+11.4, +0.10), r₅₃ = −10.9 (−9.11, −1.76), and the other independent entries are smaller.", "The largest coefficient for any polarisation of the light and direction of the field is 40.1 pm/V, for light polarised at θ = 55° from z and φ = 0° from x, and a field at θ = 56° from z and φ = 0° from x. The clamped permittivity along that field is 14.8.", "Of that coefficient, taken as positive, the electrons give +25.2 pm/V and the ions +14.8. The ions' largest part comes from the vibration at 27 cm⁻¹ (+12.4 pm/V, with its kinetic energy 64% on Hg, 19% on Ag and 16% on Te).", "The electrons' refractive index n at low frequency is 3.137 for light polarised at θ = 84° from z and φ = 0° from x; 3.432 at θ = 6° from z and φ = 180° from x; 3.796 along b (x lies along a, and z is normal to a and b). A field E changes the refractive index n by −n³rE/2.", "The product n³r reaches 1326 pm/V, for about the same light and field as r.", "The ratio of n³r to the clamped permittivity along the field reaches 89.9 pm/V, for about the same light and field as r."]}, "run_times": {"this_property": ["r²SCAN DFPT Raman tensors and χ⁽²⁾ with their ground state (8 atoms, 48 k-points, 294-point k-mesh for the density and further k-points of its own for the field's response): 36 min on 16 vCPUs (AMD EPYC).", "r²SCAN+rVV10 finite-difference Γ-point phonons with their ground state (8 atoms, 180 k-points): 3.0 min on 16 vCPUs (AMD EPYC).", "r²SCAN DFPT permittivity and Born charges with their ground state (8 atoms, 180 k-points, further k-points of its own for the field's response): 2.1 min on 16 vCPUs (AMD EPYC).", "Together these used 11 vCPU-hours."]}}